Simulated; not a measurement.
{"formula": "C9H9Br2CuN2", "space_group": "C2/m", "property": "Seebeck coefficient against doping and temperature", "of": {"carriers": "holes"}, "method": {"name": "Boltzmann equation at a constant relaxation time, on HSE06's bands with spin–orbit coupling, as our own script fitted them to its levels and r²SCAN's", "program": "The DFT code and BoltzTraP2 26.3.1", "known_error": "In our tests on 16 doped crystals with gaps under 1 eV in r²SCAN, it missed 66 measured coefficients by 20 μV/K in the median, and nine in ten by under 70. Our checks add no k-points between the lines that a note describes, so a value can occasionally be off by several times what they show, above all where many bands cross near an edge, as in a supercell."}, "notes": ["Each mass is that of one parabolic band with as many holes and the same conductivity or Seebeck coefficient. Those are of the holes alone, and count the undoped crystal's own among them.", "The values without an axis are for grains of all orientations side by side. In so low a symmetry the axes are the conductivity's principal ones, which are found anew at each doping and temperature.", "While one sign of carrier conducts, the coefficient depends on how the relaxation time changes with energy, and not on its length. The second set of values has scattering in proportion to the density of states, which in doped crystals missed measurements by more, nearly always falling short, and sometimes had the wrong sign.", "Doping only moves the Fermi level in the static crystal's bands, which is crude at 10²¹ per cm³. Phonon drag and polarons are left out, and whether the crystal can be so doped or so heated isn't calculated.", "The remaining notes are on the crystal's structure and ground state.", "r²SCAN binds monovalent Cu in halides too weakly against divalent Cu and the metal, by 0.3 to 0.5 eV for each Cu atom in our tests against measurement. So it makes the real CuCl, CuBr and CuI unstable, and halides with less Cu too stable.", "r²SCAN+rVV10 puts Cu's and Ag's filled d levels too high, so such a compound's gap is typically 0.6 to 1.1 eV too narrow, and can close."], "caution": "Some of these results are doubtful; see the notes after them.", "structure": {"cell": {"a": 15.306, "b": 6.165, "c": 10.927, "beta": 97.45}, "sites": [["N", "4i", 0.1091, 0, 0.5449], ["N", "4i", 0.2101, 0, 0.775], ["H", "4i", 0.0015, 0, 0.6405], ["H", "4i", 0.0926, 0, 0.8491], ["H", "4i", 0.1973, 0, 0.3585], ["H", "4i", 0.2167, 0, 0.9664], ["H", "4i", 0.3612, 0, 0.3711], ["H", "4i", 0.386, 0, 0.7662], ["H", "4i", 0.4531, 0, 0.5765], ["H", "8j", 0.1965, 0.3558, 0.0934], ["Cu", "4g", 0, 0.288, 0], ["C", "4i", 0.0729, 0, 0.6476], ["C", "4i", 0.1228, 0, 0.7649], ["C", "4i", 0.1984, 0, 0.5546], ["C", "4i", 0.2394, 0, 0.4465], ["C", "4i", 0.2523, 0, 0.671], ["C", "4i", 0.2618, 0, 0.8973], ["C", "4i", 0.3297, 0, 0.4547], ["C", "4i", 0.3443, 0, 0.6783], ["C", "4i", 0.3818, 0, 0.5704], ["Br", "4i", 0.0921, 0, 0.121], ["Br", "4i", 0.4252, 0, 0.1441]], "relaxed_in": "r²SCAN+rVV10", "starting_structure": "a measured one from the Crystallography Open Database"}, "values": {"net_doping_per_cm3": [1e+18, 1e+19, 1e+20, 1e+21], "seebeck_coefficient_microvolt_per_K": {"300 K": [716, 517, 319, 119], "600 K": [787, 591, 393, 201], "900 K": [-161, 575, 433, 238]}, "seebeck_coefficient_with_scattering_by_density_of_states_microvolt_per_K": {"300 K": [686, 488, 290, 105], "600 K": [799, 605, 409, 227], "900 K": [-548, 506, 470, 280]}, "seebeck_coefficient_by_axis_microvolt_per_K": {"best conducting": {"300 K": [698, 499, 300, 153], "600 K": [824, 628, 430, 236], "900 K": [-248, 593, 466, 269]}, "second": {"300 K": [747, 548, 350, 93], "600 K": [752, 554, 356, 158], "900 K": [118, 552, 380, 180]}, "third": {"300 K": [685, 486, 287, 78], "600 K": [722, 525, 326, 117], "900 K": [null, 508, 346, 139]}}, "conductivity_over_relaxation_time_1e18_per_ohm_m_s": {"300 K": [0.0013, 0.013, 0.12, 0.94], "600 K": [0.00081, 0.0081, 0.08, 0.72], "900 K": [0.0028, 0.0075, 0.072, 0.69]}, "conductivity_over_relaxation_time_by_axis_1e18_per_ohm_m_s": {"best conducting": {"300 K": [0.0017, 0.017, 0.16, 1.3], "600 K": [0.0013, 0.013, 0.13, 1.3], "900 K": [0.0062, 0.015, 0.14, 1.4]}, "second": {"300 K": [0.0016, 0.016, 0.15, 1.1], "600 K": [0.00085, 0.0085, 0.083, 0.69], "900 K": [0.0017, 0.0063, 0.06, 0.53]}, "third": {"300 K": [0.00062, 0.0062, 0.059, 0.39], "600 K": [0.00027, 0.0027, 0.026, 0.2], "900 K": [0.00053, 0.0017, 0.016, 0.13]}}, "undoped_seebeck_coefficient_microvolt_per_K": {"600 K": -633, "900 K": -448}, "undoped_seebeck_coefficient_with_scattering_by_density_of_states_microvolt_per_K": {"600 K": -950, "900 K": -692}, "undoped_seebeck_coefficient_by_axis_microvolt_per_K": {"best conducting": {"600 K": -752, "900 K": -513}, "second": {"600 K": -348, "900 K": -198}, "third": {"600 K": -429, "900 K": -319}}, "undoped_conductivity_over_relaxation_time_1e18_per_ohm_m_s": {"600 K": 5.5e-05, "900 K": 0.0034}, "undoped_conductivity_over_relaxation_time_by_axis_1e18_per_ohm_m_s": {"best conducting": {"600 K": 0.00011, "900 K": 0.0079}, "second": {"600 K": 3.8e-05, "900 K": 0.0017}, "third": {"600 K": 1.4e-05, "900 K": 0.0006}}, "undoped_carriers_of_each_sign_per_cm3": {"600 K": 1.5e+16, "900 K": 9.7e+17}, "fermi_level_below_the_valence_band_top_eV": {"300 K": [-0.18, -0.12, -0.06, 0.01], "600 K": [-0.39, -0.27, -0.15, -0.02], "900 K": [-0.58, -0.44, -0.26, -0.07]}, "conductivity_mass_in_electron_masses": {"300 K": [22, 22, 23, 30], "600 K": [35, 35, 35, 39], "900 K": [39, 39, 39, 41]}, "seebeck_mass_in_electron_masses": {"300 K": [5.6, 5.6, 5.5, 4.5], "600 K": [4.9, 4.9, 4.9, 4.8], "900 K": [4.5, 4.5, 4.5, 4.4]}, "highest_power_factor_over_relaxation_time_1e10_W_per_m_K2_s": {"300 K": 1.8, "600 K": 2.9, "900 K": 3.9}, "doping_at_that_power_factor_per_cm3": {"300 K": 4e+20, "600 K": 1e+21, "900 K": 1e+21}, "seebeck_coefficient_at_that_power_factor_microvolt_per_K": {"300 K": 202, "600 K": 201, "900 K": 238}, "gap_of_these_bands_eV": 1.2}, "ground_state": {"method": "r²SCAN+rVV10", "program": "dft", "energy_above_hull_meV_per_atom": 247, "magnetic_order": "none"}, "notes_on_the_results": {"notes": ["The holes are so heavy that they may hop rather than move in bands, which the calculation assumes.", "The bands are r²SCAN's, corrected by a fit to HSE06's own levels at 46 k-points. Near the edges the fit misses a point that is left out of it by about 13 meV, on average.", "The bands have a gap of 1.20 eV, against a gap of 0.32 eV in r²SCAN with spin–orbit coupling.", "Within 0.3 eV of their top, the valence bands have maxima at the zone-boundary point k = (1, 0, 0) (one valley), at Γ (one valley, 0.10 eV lower), at the zone-boundary point k = (0.5, 0.5, 0) (one valley, 0.11 eV lower) and at a point near k = (0.85, 0.24, −0.14) (2 valleys, 0.27 eV lower). Here k is in the reciprocal axes of the conventional cell. Valleys with a barrier of under 15 meV between them count as one. Where two bands cross, the interpolation can make the crossing look like a valley.", "The sums count the calculated bands' states within 1.2 eV of the band edges, with BoltzTraP2's limit on the Fermi function's argument (fd._FD_XMAX) set to 60. For the second set, our script finds the mean squared velocity at each energy in bins of 0.005 meV, on up to eight randomly shifted k-meshes.", "BoltzTraP2 interpolated the bands from 586 k-points that symmetry leaves distinct, and misses further points near the edges by about 1 meV. The crystal's lattice planes lie up to 10.8 Å apart, so each k-point near a band edge was put on a line of 16 across the zone, at right angles to those planes. As a check, the sums were repeated with lines of half as many, and with a Fourier series that is smoother from one line to the next, each time with other random shifts. That changes the given tables of Seebeck coefficients and conductivities by 5% or less, with a coefficient's size taken as at least 86 μV/K and at most 500. Any that it changes by over 5%, or doesn't give, is null, as is an axis's coefficient wherever its conductivity is. So is any mass or power factor that rests on one, or itself changes by over 10%, or whose best doping isn't settled.", "The undoped crystal's own electrons and holes change the coefficient by 10 μV/K or more up to 10¹⁹ per cm³ at 900 K, and the second set's often at heavier doping and lower temperature too. Those values, of which some even have their sign reversed, hang on the gap, and on giving electrons and holes the same relaxation time.", "The undoped values hang on the gap, and the coefficient above all on the assumption that electrons and holes have the same relaxation time. At 600 K they hold only for a perfect crystal, since a real one's defects can outnumber so few carriers. At 300 K so few carriers cross the gap that they aren't given.", "The highest power factor is sought among the dopings of 10¹⁷ to 10²¹ per cm³ that give the coefficient the carriers' own sign, and leave the Fermi level within 0.5 eV of the gap. At 600 and 900 K it is still rising at one of those limits."]}, "run_times": {"this_property": ["r²SCAN single point, 2 runs (46 atoms): 7 s (24 k-points) and 12 s (72 k-points) on 16 vCPUs (AMD EPYC).", "r²SCAN single point with band energies, 3 runs (46 atoms, 50 k-points): from 11 s (bands at 34 k-points) to 25 s (bands at 101 k-points) on 16 vCPUs (AMD EPYC), summing to 52 s.", "r²SCAN+SOC single point with band energies, 5 runs (46 atoms, 50 k-points): from 21 s (bands at 16 k-points) to 1.7 min (bands at 58 k-points) on 16 vCPUs, summing to 4.5 min.", "Gaussian-process model of a hybrid's correction to the bands, 4 runs: 1 to 2 s each on 4 vCPUs (AMD EPYC), summing to 5 s.", "HSE06+SOC single point with band energies, 4 runs (46 atoms, 9 k-points, light settings): from 61 s (bands at 12 k-points) to 3.1 min (bands at 9 k-points) on 32 vCPUs, summing to 7.8 min.", "r²SCAN+SOC single point with band energies, 6 runs (46 atoms, 50 k-points): from 59 s (bands at 88 k-points) to 3.8 min (bands at 89 k-points) on 16 vCPUs (Intel Xeon), summing to 12 min.", "BoltzTraP2, band interpolation and Boltzmann transport, 3 runs (46 atoms, 10 bands): from 10 s (298 irreducible k-points) to 14 s (586 irreducible k-points) on 4 vCPUs (AMD EPYC), summing to 37 s.", "BoltzTraP2, band interpolation and search for valleys (46 atoms, 10 bands, 59 irreducible k-points): 3 s on 4 vCPUs (AMD EPYC).", "Together these used 9.0 vCPU-hours."]}}